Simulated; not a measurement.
{"series": "The intrinsic stacking fault on (1 1 1) in zinc-blende GaAs(1−x)P(x)", "what_changes": "the composition", "about": "These values are gathered from the members' own records, and the series may have further members that aren't given here. A pair of members is compared in the methods that have both. The methods disagree on it if two put it in opposite orders, each by more than any stated margin, and it's otherwise too close to tell if one is within that margin. Signs are counted likewise. A percentage is null where the mean size is within the margin. Agreement between methods doesn't show that they're right.", "quantities": [{"quantity": "the fault's energy, in mJ/m²", "methods_and_checks": ["r²SCAN relaxed a member in the DFT code, with plane waves and PAW, and any other functional is a single point on that structure, scaled to its own volume but for HSE06 and TASK. The changes from the pure host missed their check against six measured alloys, of Cu, Ag, Ni and Ge. All fell, as measured, but five fell too far, and the median error was 91% (19 mJ/m²). In Cu that can take the energy below zero, where the measured ones stay positive. The one semiconductor was GeSi, whose measured change is within its own error. Real alloys needn't be random."], "members": [{"member": "x = 0", "r2SCAN": 51.5, "HSE06": 43.8, "PBEsol": 46.8}, {"member": "x = 0.25", "note": "Its 3 quasirandom cells span 0.2 mJ/m².", "r2SCAN": 49.3, "HSE06": 41.6, "PBEsol": 43.5}, {"member": "x = 0.5", "note": "Its 3 quasirandom cells span 0.2 mJ/m².", "r2SCAN": 47.5, "HSE06": 39.9, "PBEsol": 40.8}, {"member": "x = 0.75", "note": "Its 3 quasirandom cells span 0.3 mJ/m².", "r2SCAN": 46.3, "HSE06": 38.7, "PBEsol": 39.0}], "agreement": {"margin": 3.0, "all methods": {"on_each_member's_sign": {"agree": 4, "disagree": 0}, "on_each_pair's_order": {"agree": 2, "disagree": 0, "too_close_to_tell": 4}}, "HSE06 against r2SCAN": {"on_each_member's_sign": {"agree": 4, "disagree": 0}, "on_each_pair's_order": {"agree": 2, "disagree": 0, "too_close_to_tell": 4}, "mean_difference": -7.65, "mean_absolute_difference_as_percent_of_the_mean_size": 15.7, "mean_absolute_difference_in_changes_between_members_as_percent_of_their_mean_size": null}, "PBEsol against r2SCAN": {"on_each_member's_sign": {"agree": 4, "disagree": 0}, "on_each_pair's_order": {"agree": 2, "disagree": 0, "too_close_to_tell": 4}, "mean_difference": -6.12, "mean_absolute_difference_as_percent_of_the_mean_size": 12.6, "mean_absolute_difference_in_changes_between_members_as_percent_of_their_mean_size": null}}}]}